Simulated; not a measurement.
{"formula": "Ni2ZrSb", "space_group": "P6_3/mmc", "property": "surface energy and work function", "of": {"face": "(1 0 -1 0)", "termination": "half a plane of Sb, with Ni2Zr at 1.21 Å beneath it as cut"}, "method": {"name": "r²SCAN on a slab", "program": "dft", "known_error": "In our r²SCAN tests, work functions were 0.2 eV too low on average and up to 0.7 (37 faces of 16 crystals), and five elements' mean surface energies within 21% of measurement; compounds' are untested."}, "notes": ["The slab has no spin, so any moment that Ni would take up at the face is left out.", "The surface stress is rough: in our test on one face of a metal, it went from 0.8 to 1.9 N/m with the mesh and the thickness.", "The cut leaves half of one plane on each side, and a face that ends in a whole plane can have very different values.", "The cut breaks 17.2 Ni–Sb (2.55 Å), 17.2 Zr–Sb (3.19 Å), 11.5 Ni–Zr (2.74 Å) and 5.7 Ni–Ni (2.90 Å) bonds per nm², for the two new faces together.", "The slab is bare and stoichiometric. A learned potential (PET-OMat) chose its cut and starting positions, from which r²SCAN relaxed it. A reconstruction may have been missed, and no other thickness was tried.", "The values leave out spin–orbit coupling."], "values": {"surface_energy_J_per_m2": 1.75, "work_function_eV": 4.82, "tensile_surface_stress_averaged_over_directions_N_per_m": 3.1, "outer_atoms_move_out_from_slab_middle_A": {"Sb": -0.04}}, "structure": {"cell": {"a": 4.195, "c": 8.294}, "sites": [["Ni", "4f", "1/3", "2/3", 0.596], ["Zr", "2c", "1/3", "2/3", 0.25], ["Sb", "2a", 0, 0, 0]], "relaxed_in": "r²SCAN", "starting_structure": "a calculated one from the Open Quantum Materials Database", "slab": {"atoms": 48, "thickness_A": 10.9, "surface_cell": {"a": 8.29, "b": 8.39, "gamma": 90.0}}}, "ground_state": {"method": "r²SCAN", "program": "dft", "energy_above_hull_meV_per_atom": 30, "magnetic_order": "none"}, "notes_on_the_results": {"notes": ["Another cut of this face gives 1.83 J/m², as the mean of its two sides."]}, "run_times": {"this_property": ["The learned potential PET-OMat, first guess at the structure, which DFT may not use (8 atoms): 10 s on 4 vCPUs (AMD EPYC).", "The learned potential PET-OMat, screening and relaxations of candidate slabs, 3 runs (at most 112 atoms): from 35 s (1 face) to 3.7 min (13 faces) on 16 vCPUs (AMD EPYC), summing to 5.0 min.", "r²SCAN relaxation in a fixed cell, 6 runs (cell with vacuum): from 14 s (16 atoms, 81 k-points, 5 steps) to 75 s (32 atoms, 36 k-points, 6 steps) on 16 vCPUs (AMD EPYC), summing to 4.8 min.", "r²SCAN single point, 7 runs: from 35 s (24 atoms, 91 k-points, cell with vacuum) to 73 s (32 atoms, 104 k-points, cell with vacuum) on 16 vCPUs (AMD EPYC), summing to 5.7 min.", "r²SCAN single point, 4 runs: from 14 s (8 atoms, 1,352 k-points) to 93 s (8 atoms, 1,560 k-points) on 4 vCPUs (AMD EPYC), summing to 3.3 min.", "Together these used 4.4 vCPU-hours.", "These runs were for 6 cuts of its faces together."]}}